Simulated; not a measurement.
{"material": "Pb(111) on HfO₂(110) (polar orthorhombic hafnia structure)", "family": "metal films on oxides and halides", "design": {"metal": "Pb(111)", "substrate": "o-HfO2(110)"}, "interface": "Pb(111) on HfO₂(110) (polar orthorhombic hafnia structure)", "metal_structure": "fcc", "model": "A clean film on a clean face, at 0 K. It is strained to a common cell with at least six of its atoms to a layer, and never to a smaller one or a multiple of that, even where the two lattices match, so it usually meets the face at many different sites. The work of adhesion is the work to part them, or twice the metal's surface energy if that is less. The contact angle follows from it by the Young–Dupré equation.", "method": "r²SCAN+rVV10 with PAW at 450 eV, in the DFT code. The learned potential PET-MAD searched for the face's reconstruction and the film's placing, and DFT relaxed the lowest that it found, with the ceramic's lower half held and the film's outer layers rigid. There is no dipole correction. Each material's crystal and surface energy, and an insulator's band edges, were calculated once beforehand, and aren't among this design's timed runs.", "check_against_measurements": {"summary": "The work of adhesion was compared with published wetting, mostly read at second hand (Harding 1970, Ogino 1973, Li 1992, Gladkikh 2015, and others). Nearly all is of liquid drops, whose works were divided by 0.78, the median ratio of the liquids' measured tensions to the calculated surface energies. On 46 pairs, changes were 0.73 J/m² off, against 0.84 for predicting none, but changes of substrate alone were no better than predicting none, and Fe, Co and Ni on silica came out about 1 J/m² too low. So the least change is supported only for a change of metal. A single contact angle, fitted to all pairs, does better, at 0.60. Pairs that reacted in the laboratory were left out, though some are allowed here, such as Ti on MgO. The angle was not scored, and the height and the barrier are unchecked. Three pairs that were found later, on Y₂O₃ and BaTiO₃, were missed by 0.4 to 0.6 J/m², and leave those figures nearly as they are. Only 16 of the listed crystals were compared, so the rest are unchecked, as are films of Sb, Bi and compounds.", "properties": {"work of adhesion": {"bar": "missed, with an error in a change of 0.73 J/m² where at most 0.45 was allowed, and 73% of signs right where 80% were needed", "least_change_taken_as_resolved": "0.8 J/m²"}}, "failed": {"a work of adhesion's change between two substrates": "an error in a change of 0.68 J/m², against a bar of 0.45 and 0.60 for predicting no change"}}, "known_limit": "The work to part is the strained film's, while the metal's surface energy is the unstrained one. The contact angle, the cap on the work of adhesion and any interface energy therefore mix the two, and may be biased where the strain changes the film's area by over 5%, as it does in this cell. The size of that bias wasn't calculated.", "work_of_adhesion_J_per_m2": 0.72, "work_to_part_J_per_m2": 0.72, "work_to_part_before_sides_relax_J_per_m2": 0.96, "work_to_part_by_PET_MAD_J_per_m2": 0.49, "given_back_as_sides_relax_J_per_m2": {"film": 0.14, "ceramic": 0.1}, "contact_angle_degrees": 57, "metal_surface_energy_J_per_m2": 0.47, "ceramic_surface_energy_mean_of_both_faces_J_per_m2": 2.02, "first_layer_above_highest_ceramic_atom_angstrom": 2.62, "first_layer_to_nearest_ceramic_atom": {"Pb–O": {"least_angstrom": 2.34, "mean_angstrom": 3.06, "film_atoms": 11, "film_atoms_near_the_least": 3, "near_means_within_angstrom": 0.35}, "Pb–Hf": {"least_angstrom": 3.24, "mean_angstrom": 3.56, "film_atoms": 11, "film_atoms_near_the_least": 8, "near_means_within_angstrom": 0.35}}, "in_the_top_angstrom_of_a_cell_of_the_bare_face": "4 O and 2 Hf", "area_angstrom2": 109.7, "film_principal_strains": [-0.0071, -0.0548], "angle_as_laid_between_film_shortest_in_plane_bond_and_face_shortest_repeat_degrees": 22.3, "k_mesh": [3, 2, 1], "electron_barrier_with_HSE06_edges_eV": 2.62, "ceramic_HSE06_gap_on_its_mesh_eV": 6.14, "barrier_range_over_the_middle_atoms_eV": 0.27, "barrier_definition": "The bulk's HSE06 conduction edge, lined up on the electrostatic potential at the slab's middle atoms, less the slab's r²SCAN+rVV10 Fermi level. The range is the span of those atoms' line-ups. That span is between single sites of a thin, relaxed slab, and isn't the mean's error. In 173 test designs the innermost atoms alone moved the mean by at most about 0.25 eV.", "bulk_HSE06_and_r2SCAN_edges_seconds_on_16_CPUs": 103, "crystals": ["HfO₂ is indexed in Pca21, with a = 5.230 Å, b = 5.018 Å, c = 5.045 Å, as DFT relaxed it. It started from the Materials Project's entry mp-685097, which PET-MAD relaxed first."], "structure_relaxed_by_PET_MAD": {"cell_angstrom": [[-7.248, 5.045, 0.0], [-7.248, -10.09, 0.0], [0.0, 0.0, 32.036]], "elements": ["O", "O", "O", "O", "O", "O", "O", "O", "O", "Hf", "Hf", "Hf", "Hf", "Hf", "Hf", "O", "O", "O", "O", "O", "O", "Hf", "Hf", "Hf", "Hf", "Hf", "Hf", "O", "O", "O", "O", "O", "O", "O", "O", "O", "O", "O", "O", "O", "O", "O", "O", "O", "O", "Hf", "Hf", "Hf", "Hf", "Hf", "Hf", "O", "O", "O", "O", "O", "O", "Hf", "Hf", "Hf", "Hf", "Hf", "Hf", "O", "O", "O", "O", "O", "O", "O", "O", "O", "O", "O", "O", "O", "O", "O", "O", "O", "O", "Hf", "Hf", "Hf", "Hf", "Hf", "Hf", "O", "O", "O", "O", "O", "O", "Hf", "Hf", "Hf", "Hf", "Hf", "Hf", "O", "O", "O", "O", "O", "O", "O", "O", "O", "Pb", "Pb", "Pb", "Pb", "Pb", "Pb", "Pb", "Pb", "Pb", "Pb", "Pb", "Pb", "Pb", "Pb", "Pb", "Pb", "Pb", "Pb", "Pb", "Pb", "Pb", "Pb", "Pb", "Pb", "Pb", "Pb", "Pb", "Pb", "Pb", "Pb", "Pb", "Pb", "Pb", "Pb", "Pb", "Pb", "Pb", "Pb", "Pb", "Pb", "Pb", "Pb", "Pb", "Pb"], "positions_angstrom": [[-9.702, -3.844, 5.5], [-2.454, 1.201, 5.5], [-9.702, 1.201, 5.5], [-6.848, -6.695, 5.515], [-6.848, 3.395, 5.515], [-6.848, -1.65, 5.515], [-9.609, -1.231, 5.672], [-9.609, -6.276, 5.672], [-2.361, -1.231, 5.672], [-11.287, -5.038, 5.947], [-4.039, 0.007, 5.947], [-4.039, -5.038, 5.947], [-7.954, -5.118, 5.973], [-0.706, -0.073, 5.973], [-7.954, -0.073, 5.973], [-13.192, -4.218, 6.04], [-5.944, 0.827, 6.04], [-5.944, -4.218, 6.04], [-11.689, -1.812, 6.796], [-11.689, -6.856, 6.796], [-4.441, -1.812, 6.796], [-9.733, -2.536, 7.228], [-9.733, -7.581, 7.228], [-2.484, -2.536, 7.228], [-6.286, -7.548, 7.247], [-6.286, 2.542, 7.247], [-6.286, -2.503, 7.247], [-8.044, -3.778, 7.596], [-8.044, -8.823, 7.596], [-8.044, 1.267, 7.596], [-10.879, -4.327, 7.706], [-3.631, 0.718, 7.706], [-3.631, -4.327, 7.706], [-8.005, -1.235, 7.702], [-8.005, -6.28, 7.702], [-8.005, 3.81, 7.702], [-13.146, -3.79, 9.059], [-5.897, 1.255, 9.059], [-5.897, -3.79, 9.059], [-10.331, -1.828, 9.101], [-10.331, -6.873, 9.101], [-3.083, -1.828, 9.101], [-5.81, -6.303, 9.154], [-5.81, 3.787, 9.154], [-5.81, -1.258, 9.154], [-7.61, -5.029, 9.394], [-0.362, 0.016, 9.394], [-7.61, 0.016, 9.394], [-11.4, -5.066, 9.566], [-4.152, -0.022, 9.566], [-4.152, -5.066, 9.566], [-9.432, -4.352, 9.977], [-2.184, 0.693, 9.977], [-9.432, 0.693, 9.977], [-7.922, -1.811, 10.449], [-7.926, -6.854, 10.448], [-7.924, 3.231, 10.445], [-5.975, -7.585, 10.828], [-5.974, 2.509, 10.829], [-5.972, -2.537, 10.828], [-9.746, -2.522, 10.982], [-9.75, -7.565, 10.984], [-2.499, -2.521, 10.984], [-11.568, -3.792, 11.246], [-4.316, 1.252, 11.248], [-4.315, -3.791, 11.244], [-7.052, -9.369, 11.302], [-7.044, 0.719, 11.304], [-7.046, -4.32, 11.298], [-11.455, -1.273, 11.333], [-11.464, -6.317, 11.331], [-4.214, -1.272, 11.333], [-9.408, -3.775, 12.704], [-2.157, 1.281, 12.72], [-9.399, 1.276, 12.712], [-6.473, -6.83, 12.71], [-6.471, 3.268, 12.713], [-6.461, -1.786, 12.724], [-9.303, -1.267, 12.796], [-9.327, -6.305, 12.79], [-2.074, -1.264, 12.79], [-11.108, -5.044, 13.069], [-3.844, -0.005, 13.062], [-3.839, -5.054, 13.062], [-7.63, -5.066, 13.128], [-0.388, -0.013, 13.148], [-7.616, -0.019, 13.142], [-12.911, -4.331, 13.654], [-5.643, 0.709, 13.657], [-5.642, -4.345, 13.649], [-11.411, -1.737, 14.294], [-11.414, -6.777, 14.307], [-4.148, -1.742, 14.324], [-9.41, -2.579, 14.434], [-9.427, -7.592, 14.449], [-2.166, -2.577, 14.447], [-6.095, -7.558, 14.523], [-6.091, 2.529, 14.517], [-6.069, -2.54, 14.521], [-7.759, -3.758, 14.687], [-7.775, -8.8, 14.73], [-7.757, 1.279, 14.712], [-10.487, -4.249, 14.914], [-3.219, 0.774, 14.915], [-3.198, -4.304, 14.924], [-7.702, -1.314, 14.917], [-7.737, -6.354, 14.871], [-7.738, 3.732, 14.878], [-12.984, -7.259, 17.741], [-16.381, -7.504, 17.853], [-17.764, -10.478, 16.974], [-11.51, -4.122, 17.055], [-18.252, -4.806, 17.072], [-19.699, -7.971, 17.736], [-20.883, -11.34, 17.687], [-14.896, -4.45, 17.547], [-14.5, -10.346, 17.483], [-22.926, -8.559, 17.817], [-16.932, -1.74, 17.798], [-11.682, -5.86, 20.516], [-14.978, -6.3, 20.637], [-16.317, -9.545, 20.538], [-17.629, -12.745, 20.398], [-16.94, -3.568, 20.557], [-18.288, -6.756, 20.525], [-19.588, -10.01, 20.535], [-13.638, -3.121, 20.474], [-20.257, -4.016, 20.495], [-21.578, -7.207, 20.571], [-22.889, -10.441, 20.704], [-10.241, -4.378, 23.676], [-13.536, -4.837, 23.676], [-14.854, -8.047, 23.676], [-16.172, -11.258, 23.676], [-15.513, -2.085, 23.676], [-16.83, -5.296, 23.676], [-18.148, -8.506, 23.676], [-19.466, -11.716, 23.676], [-18.807, -2.544, 23.676], [-20.125, -5.754, 23.676], [-21.443, -8.965, 23.676], [-13.316, -6.824, 26.536], [-16.611, -7.283, 26.536], [-17.929, -10.493, 26.536], [-11.998, -3.614, 26.536], [-18.588, -4.531, 26.536], [-19.906, -7.742, 26.536], [-21.223, -10.952, 26.536], [-15.293, -4.073, 26.536], [-14.634, -10.035, 26.536], [-23.2, -8.2, 26.536], [-17.27, -1.321, 26.536]]}, "structure_relaxed_by_DFT": {"cell_angstrom": [[-7.248, 5.045, 0.0], [-7.248, -10.09, 0.0], [0.0, 0.0, 32.036]], "elements": ["O", "O", "O", "O", "O", "O", "O", "O", "O", "Hf", "Hf", "Hf", "Hf", "Hf", "Hf", "O", "O", "O", "O", "O", "O", "Hf", "Hf", "Hf", "Hf", "Hf", "Hf", "O", "O", "O", "O", "O", "O", "O", "O", "O", "O", "O", "O", "O", "O", "O", "O", "O", "O", "Hf", "Hf", "Hf", "Hf", "Hf", "Hf", "O", "O", "O", "O", "O", "O", "Hf", "Hf", "Hf", "Hf", "Hf", "Hf", "O", "O", "O", "O", "O", "O", "O", "O", "O", "O", "O", "O", "O", "O", "O", "O", "O", "O", "Hf", "Hf", "Hf", "Hf", "Hf", "Hf", "O", "O", "O", "O", "O", "O", "Hf", "Hf", "Hf", "Hf", "Hf", "Hf", "O", "O", "O", "O", "O", "O", "O", "O", "O", "Pb", "Pb", "Pb", "Pb", "Pb", "Pb", "Pb", "Pb", "Pb", "Pb", "Pb", "Pb", "Pb", "Pb", "Pb", "Pb", "Pb", "Pb", "Pb", "Pb", "Pb", "Pb", "Pb", "Pb", "Pb", "Pb", "Pb", "Pb", "Pb", "Pb", "Pb", "Pb", "Pb", "Pb", "Pb", "Pb", "Pb", "Pb", "Pb", "Pb", "Pb", "Pb", "Pb", "Pb"], "positions_angstrom": [[-9.702, -3.844, 5.5], [-2.454, 1.201, 5.5], [-9.702, 1.201, 5.5], [-6.848, -6.695, 5.515], [-6.848, 3.395, 5.515], [-6.848, -1.65, 5.515], [-9.609, -1.231, 5.672], [-9.609, -6.276, 5.672], [-2.361, -1.231, 5.672], [-11.287, -5.038, 5.947], [-4.039, 0.007, 5.947], [-4.039, -5.038, 5.947], [-7.954, -5.118, 5.973], [-0.706, -0.073, 5.973], [-7.954, -0.073, 5.973], [-13.192, -4.218, 6.04], [-5.944, 0.827, 6.04], [-5.944, -4.218, 6.04], [-11.689, -1.812, 6.796], [-11.689, -6.856, 6.796], [-4.441, -1.812, 6.796], [-9.733, -2.536, 7.228], [-9.733, -7.581, 7.228], [-2.484, -2.536, 7.228], [-6.286, -7.548, 7.247], [-6.286, 2.542, 7.247], [-6.286, -2.503, 7.247], [-8.044, -3.778, 7.596], [-8.044, -8.823, 7.596], [-8.044, 1.267, 7.596], [-10.879, -4.327, 7.706], [-3.631, 0.718, 7.706], [-3.631, -4.327, 7.706], [-8.005, -1.235, 7.702], [-8.005, -6.28, 7.702], [-8.005, 3.81, 7.702], [-13.146, -3.79, 9.059], [-5.897, 1.255, 9.059], [-5.897, -3.79, 9.059], [-10.331, -1.828, 9.101], [-10.331, -6.873, 9.101], [-3.083, -1.828, 9.101], [-5.81, -6.303, 9.154], [-5.81, 3.787, 9.154], [-5.81, -1.258, 9.154], [-7.61, -5.029, 9.394], [-0.362, 0.016, 9.394], [-7.61, 0.016, 9.394], [-11.4, -5.066, 9.566], [-4.152, -0.022, 9.566], [-4.152, -5.066, 9.566], [-9.432, -4.352, 9.977], [-2.184, 0.693, 9.977], [-9.432, 0.693, 9.977], [-7.924, -1.826, 10.419], [-7.928, -6.868, 10.42], [-7.926, 3.216, 10.415], [-5.976, -7.584, 10.836], [-5.975, 2.511, 10.839], [-5.973, -2.535, 10.837], [-9.746, -2.518, 10.994], [-9.75, -7.56, 10.998], [-2.498, -2.515, 10.997], [-11.57, -3.788, 11.229], [-4.319, 1.256, 11.231], [-4.318, -3.787, 11.228], [-7.043, -9.384, 11.285], [-7.034, 0.703, 11.286], [-7.036, -4.337, 11.282], [-11.454, -1.271, 11.321], [-11.461, -6.315, 11.318], [-4.211, -1.27, 11.322], [-9.407, -3.776, 12.688], [-2.157, 1.279, 12.7], [-9.397, 1.276, 12.692], [-6.463, -6.837, 12.693], [-6.467, 3.262, 12.695], [-6.454, -1.794, 12.704], [-9.296, -1.27, 12.773], [-9.315, -6.307, 12.773], [-2.065, -1.266, 12.772], [-11.108, -5.045, 13.083], [-3.844, -0.004, 13.073], [-3.839, -5.051, 13.071], [-7.631, -5.068, 13.131], [-0.39, -0.016, 13.151], [-7.618, -0.023, 13.142], [-12.918, -4.334, 13.633], [-5.649, 0.705, 13.636], [-5.648, -4.347, 13.63], [-11.405, -1.743, 14.262], [-11.41, -6.79, 14.266], [-4.146, -1.754, 14.287], [-9.414, -2.578, 14.429], [-9.426, -7.588, 14.448], [-2.166, -2.573, 14.447], [-6.088, -7.563, 14.512], [-6.085, 2.519, 14.513], [-6.066, -2.548, 14.516], [-7.766, -3.751, 14.666], [-7.776, -8.79, 14.704], [-7.76, 1.286, 14.689], [-10.503, -4.244, 14.887], [-3.223, 0.775, 14.89], [-3.194, -4.312, 14.894], [-7.684, -1.309, 14.879], [-7.717, -6.348, 14.845], [-7.722, 3.734, 14.853], [-13.039, -7.181, 17.712], [-16.442, -7.496, 17.812], [-17.756, -10.474, 17.006], [-11.607, -4.129, 17.074], [-18.313, -4.768, 17.1], [-19.781, -7.97, 17.701], [-20.892, -11.281, 17.663], [-15.001, -4.415, 17.618], [-14.491, -10.264, 17.463], [-23.044, -8.496, 17.775], [-16.939, -1.676, 17.755], [-11.695, -5.743, 20.407], [-14.984, -6.184, 20.574], [-16.301, -9.447, 20.477], [-17.621, -12.601, 20.386], [-16.903, -3.452, 20.486], [-18.281, -6.652, 20.417], [-19.596, -9.924, 20.413], [-13.584, -3.031, 20.368], [-20.217, -3.904, 20.412], [-21.556, -7.054, 20.404], [-22.894, -10.335, 20.592], [-10.221, -4.437, 23.489], [-13.516, -4.896, 23.489], [-14.834, -8.106, 23.489], [-16.151, -11.316, 23.489], [-15.493, -2.144, 23.489], [-16.81, -5.354, 23.489], [-18.128, -8.565, 23.489], [-19.446, -11.775, 23.489], [-18.787, -2.603, 23.489], [-20.105, -5.813, 23.489], [-21.423, -9.023, 23.489], [-13.296, -6.883, 26.349], [-16.591, -7.342, 26.349], [-17.909, -10.552, 26.349], [-11.978, -3.673, 26.349], [-18.568, -4.59, 26.349], [-19.886, -7.8, 26.349], [-21.203, -11.011, 26.349], [-15.273, -4.131, 26.349], [-14.614, -10.094, 26.349], [-23.18, -8.259, 26.349], [-17.25, -1.38, 26.349]]}, "run_times": ["search of a film's placings with PET-MAD (152 atoms): 135 s on 16 vCPUs (AMD EPYC).", "r²SCAN+rVV10 relaxation of a slab, 5 runs (44 to 152 atoms): 156 to 937 s each on 16 vCPUs (Intel Xeon).", "r²SCAN+rVV10 levels of a slab (152 atoms): 144 s on 16 vCPUs (AMD EPYC)."]}